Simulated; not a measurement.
{"formula": "W3Al4", "space_group": "I4/mmm", "property": "optical response and colour of a metal", "method": {"name": "r²SCAN", "program": "dft", "known_error": "In our tests on 21 metals, its reflectance near 633 nm missed the measured one by 4 percentage points in the median, but by 19 to 28 in copper, TiN and AuAl₂, and in an earlier test by 38 in VN."}, "notes": ["The spectrum is that of independent particles, without local fields or spin–orbit coupling. The free electrons' damping isn't calculated, but taken as 0.1 eV. The transitions between bands are smeared by 0.1 eV, and their lifetimes, which would smooth peaks and dips, are left out.", "A reflectance is a flat surface's at normal incidence, and the colour is that of its mirror reflection in daylight. They and ε are means over polarisations. The film is free-standing and has that mean ε, and the sunlight is AM1.5G. The sphere is far smaller than the wavelength, and a value for a range is a mean over photon energy. The dip is the lowest clear local minimum from 390 to 750 nm, and its place is only rough.", "The lowest plasmon is taken as the first energy at which ε₁ rises through zero with an ε₂ under 2, or under 5 if that zero is sharp. The strongest peak of energy loss can lie far higher. Over 8 eV ε₁ often grazes zero, so the plasmon can be many eV wide, and another zero could have counted. Its energy hasn't been tested against measurement."], "values": {"unscreened_plasma_energy_of_free_electrons_eV": 3.95, "least_unscreened_plasma_energy_over_polarisations_eV": 2.3, "polarisation_of_plasmon_and_onset": "across c", "lowest_plasmon_eV": 20.29, "interband_onset_eV": null, "reflectance_percent": {"450 nm": 45, "550 nm": 38, "633 nm": 41, "650 nm": 40}, "permittivity_at_633_nm": {"ε1": 10, "ε2": 13}, "dip_in_reflectance": {"wavelength_nm": 530, "reflectance_percent": 38}, "interband_ε2": {"0.5 eV": 44, "0.75 eV": 29, "1 eV": 24, "1.25 eV": 20, "1.5 eV": 12, "2 eV": 13, "3 eV": 16, "5 eV": 19}, "colour_CIELAB": {"L*": 69, "a*": 5, "b*": -6, "C*": 8}, "sunlight_absorbed_by_an_opaque_piece_percent": 51, "daylight_through_a_10_nm_film_percent": 34, "width_of_hyperbolic_range_eV": 0.0, "absorption_of_a_small_sphere_in_water_um2_per_um3": {"400 to 700 nm": 8.4, "700 to 1350 nm": 7.0}, "mean_interband_ε2_from_800_to_2500_nm": 24}, "structure": {"cell": {"a": 3.223, "c": 20.59}, "sites": [["W", "2a", 0, 0, 0], ["W", "4e", 0, 0, 0.2837], ["Al", "4e", 0, 0, 0.1435], ["Al", "4e", 0, 0, 0.4304]], "relaxed_in": "r²SCAN", "starting_structure": "a calculated one from the Alexandria database"}, "ground_state": {"method": "r²SCAN", "program": "dft", "energy_above_hull_meV_per_atom": 113, "magnetic_order": "none"}, "notes_on_the_results": {"notes": ["The free electrons' plasma energy is 3.95 eV (4.6 across c and 2.3 along c). The plasmon is given for light polarised across c, where the crystal conducts best. That polarisation's ε₁ first rises through zero at 1.47 eV, but with an ε₂ of 14 that is too damped to count as a plasmon. The lowest zero that is sharp, or has little loss, is the plasmon at 20.29 eV.", "Up to 8 eV, the mean ε₂ of the transitions between bands has a local peak of 22 at 4.1 eV. For light polarised across c, the ε₂ of the transitions between bands is already over 1 at 0.3 eV, the lowest energy that is looked at, so no onset is given. A clear window, in which it stays under 1 just above the plasmon, is looked for only where the plasmon lies under 5 eV.", "At 633 nm, depending on the polarisation, it reflects 40% across c and 42% along c, a contrast of 2 points.", "Between 0.5 and 5 eV, a small sphere of it in water absorbs with its most prominent peak at 2.20 eV, where its cross-section for each volume is 9.4 μm² per μm³ and ε is 8.7 + 12i for the polarisation that absorbs most. By 5 eV that cross-section has risen further, to 28. The sphere's plasmon needs ε₁ near −3.5 and a small ε₂.", "From 0.68 eV to 1.47 eV, ε₁ is negative for one polarisation and positive for another, and that is the widest of several such stretches. But to count as hyperbolic it has to be larger in size than ε₂ in both, and no such range is 0.05 eV wide. Within that stretch it comes nearest at 0.90 eV, where ε is −10 + 31i across c and 7.3 + 22i along c."]}, "run_times": {"this_property": ["r²SCAN single point with independent-particle optics (7 atoms, 675 k-points, 77 bands, k·p interpolation between the k-points): 47 s on 4 vCPUs (AMD EPYC)."]}}